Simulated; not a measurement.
{"material": "amorphous Hf₄₀La₂₅Ta₂₃Sr₁₂ oxide", "nominal_atomic_percent": {"Hf": 13.94, "La": 8.71, "O": 65.16, "Sr": 4.18, "Ta": 8.01}, "how_its_cells_were_made": "The learned potential PET-MAD-S 1.6 cooled 6 melts of about 100 atoms (starting temperature 4300 to 4500 K) at 94 to 99 K/ps, with its pressure corrected to DFT's, to 45% of their starting temperature, and then to 300 K in a few ps. VASP, in r²SCAN+rVV10 without spin, then relaxed each glass's atoms and volume at 0 K. Springs kept the hot anions from pairing. So fast a quench leaves more disorder than a real glass has, and the composition may really crystallise or unmix.", "cell": "Number 2 of 6. One cell's values scatter about the glass's.", "atoms_in_the_cell": {"Hf": 14, "La": 10, "O": 67, "Sr": 4, "Ta": 8}, "structure": {"method": "A learned potential's quench, last relaxed in r²SCAN+rVV10 by our DFT code.", "cubic_cell_side_angstrom": 11.459, "positions_angstrom": {"Hf": [[1.29, 3.01, 1.04], [2.65, 10.35, 6.03], [4.44, 4.97, 1.61], [2.88, 7.63, 4.21], [10.49, 10.29, 6.88], [5.89, 8.14, 2.58], [6.43, 2.32, 2.32], [0.16, 0.25, 11.41], [9.75, 2.93, 2.46], [4.31, 1.01, 0.01], [1.15, 6.08, 1.97], [8.98, 7.45, 7.01], [5.55, 11.39, 5.16], [2.61, 9.41, 0.91]], "La": [[0.8, 2.11, 5.58], [10.62, 5.58, 10.09], [8.11, 10.91, 1.17], [8.47, 1.7, 5.28], [9.05, 1.44, 9.12], [7.0, 4.73, 11.21], [2.67, 5.78, 10.18], [11.4, 9.26, 3.33], [5.02, 7.76, 6.87], [1.92, 8.9, 8.96]], "O": [[4.83, 5.72, 11.23], [0.9, 10.21, 7.2], [5.93, 9.32, 8.54], [8.84, 6.24, 0.24], [9.21, 10.29, 3.27], [2.88, 8.08, 10.97], [8.81, 6.27, 8.66], [2.47, 4.69, 1.03], [3.34, 6.08, 5.66], [1.77, 8.03, 2.12], [0.0, 4.35, 2.31], [0.42, 4.34, 5.06], [7.84, 3.7, 1.69], [6.09, 6.18, 1.98], [10.34, 6.41, 5.95], [2.42, 8.34, 6.09], [8.04, 2.92, 7.23], [3.49, 11.29, 1.7], [4.44, 8.72, 1.49], [5.17, 3.93, 3.25], [5.45, 4.45, 5.86], [1.36, 10.23, 10.88], [7.32, 8.58, 0.99], [4.64, 9.74, 5.68], [4.96, 7.47, 4.21], [8.67, 3.84, 9.69], [5.06, 3.12, 0.83], [6.17, 4.67, 8.81], [3.5, 10.45, 7.91], [3.73, 7.24, 8.61], [0.75, 3.76, 10.63], [7.73, 5.78, 6.5], [7.99, 7.73, 3.36], [9.69, 0.0, 11.1], [2.96, 3.25, 5.52], [1.94, 1.59, 7.59], [0.94, 10.87, 1.92], [4.55, 10.62, 10.62], [10.39, 2.06, 4.1], [10.99, 1.98, 1.12], [6.44, 9.96, 3.54], [9.93, 9.06, 5.39], [11.37, 3.52, 7.83], [5.49, 0.63, 7.02], [10.04, 8.94, 1.12], [9.94, 0.73, 6.96], [3.19, 5.74, 3.11], [0.56, 6.43, 0.21], [0.94, 6.76, 4.13], [0.99, 11.31, 4.71], [2.25, 1.58, 0.04], [0.06, 1.26, 9.69], [7.47, 8.3, 6.01], [2.57, 4.04, 8.61], [2.58, 9.63, 3.83], [7.63, 10.98, 5.6], [6.1, 0.79, 1.07], [7.08, 0.27, 9.34], [1.92, 2.02, 2.86], [3.57, 0.47, 4.7], [9.23, 4.43, 3.96], [0.75, 6.74, 8.9], [6.25, 1.62, 4.2], [4.62, 1.48, 9.59], [9.7, 9.02, 8.1], [8.32, 1.44, 2.57], [10.39, 6.79, 2.7]], "Sr": [[5.3, 8.19, 10.61], [4.47, 2.85, 7.61], [1.36, 5.71, 6.89], [7.06, 5.47, 4.2]], "Ta": [[5.35, 11.11, 8.78], [10.74, 5.56, 4.34], [1.17, 2.71, 8.88], [7.8, 4.61, 8.01], [8.94, 7.57, 1.54], [8.06, 9.46, 4.53], [2.34, 0.21, 3.18], [3.98, 4.54, 4.77]]}}, "density": {"method": "The volume that VASP's r²SCAN+rVV10 gave after the learned potential's quench.", "known_error": "It was 4% from the measured density (root mean square) in 45 oxide glasses and dense films.", "g_per_cm3": 7.46}, "thermal_conductivity": {"method": "Calculated by the harmonic theory of Allen and Feldman, in r²SCAN+rVV10 without spin, by our plane-wave PAW DFT code. That relaxed the cell's atoms again at its volume, to 0.003 eV/Å, and found its force constants by perturbation theory, at 500 eV and Γ. They were interpolated to 4×4×4 wavevectors, with the long-ranged forces of the Born charges. A mode's diffusivity sums its couplings to the others by the heat flux, and we gave that sum's delta function a Gaussian's standard deviation of 0.92 meV, which is four spacings of the lower half of the modes. The modes have Bose–Einstein statistics, and the structure is frozen at every temperature. Anharmonicity, the long free paths of sound waves, any electrons' heat and a film's interfaces are left out.", "known_error": "It usually reads low, and it failed its check on films. For about 55 bulk oxide glasses at room temperature, it gave a median 0.8 of the measured value, and 0.65 to 1.1 for eight in ten. About a quarter of those were measured as diffusivities, which we multiplied by our own heat capacities. For 19 oxide and nitride films the median was 0.8 too, but that range was 0.5 to 1.6, and it predicted the changes between one laboratory's films no better than assuming none. In–Zn and In–Ga–Zn oxides read 0.45 to 0.75, and no oxide of Hf or Zr could be checked. Other temperatures are nearly unchecked, and the cold values can be much lower still, as Si₃N₄'s was at 100 K.", "at_300_k_w_per_m_k": 0.69, "along_x_y_and_z_at_300_k_w_per_m_k": [0.672, 0.685, 0.711], "by_temperature_w_per_m_k": {"100 K": 0.383, "150 K": 0.502, "200 K": 0.587, "250 K": 0.647, "300 K": 0.69, "400 K": 0.742, "500 K": 0.771, "600 K": 0.789}}, "dielectric_response": {"method": "Perturbation theory in r²SCAN+rVV10 by our DFT code, on a shifted 2×2×2 mesh, with the ions' part from the harmonic modes at Γ. One soft mode can dominate that part in a cell.", "known_error": "These weren't themselves checked against measurements. In 356 oxide cells both constants were a median 2% above those of a method in VASP, whose static constant erred by about 25% against measured oxides. That one was 1.6 to 1.8 times too high for five of nine films with much La or Zr, and only 0.4 to 0.6 of the four highest measured constants, those of Nb₂O₅, SrTa₂O₆, LaLuO₃ and a bismuth borate.", "electronic_dielectric_constant": 4.01, "static_dielectric_constant": 18.6, "mean_born_charges_e": {"Hf": 4.77, "La": 4.25, "O": -2.42, "Sr": 2.57, "Ta": 5.3}}, "run_times": ["r²SCAN+rVV10 relaxation, perturbation theory with a field and Allen–Feldman sums in our DFT code (103 atoms): 887 s on 16 vCPUs (AMD EPYC)."]}